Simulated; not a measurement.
{"formula": "CaCe2PN5", "space_group": "I4/mcm", "property": "orbital make-up of the electronic states", "method": {"name": "r²SCAN, with Löwdin's projections of the states", "program": "our DFT code", "known_error": "In our tests on 61 crystals, our DFT code and VASP agreed within 0.05 eV on a centre and 1 point on a share nine times in ten, but another choice of orbitals often changes a share by 10 to 60% of itself, and typically moves a centre by 0.1 eV, or by 0.3 for an early metal's d and 0.7 for a metal's p."}, "notes": ["Our DFT code projects the states on free atoms' orbitals, made orthogonal by Löwdin's method, and our own script averages over energy, so counts and shares are approximate.", "A shell's centre is the mean energy of the middle 80% of its filled states, over all its element's atoms, and its marks are the means around their 10% and 90% points. Its count includes its share of the bonds, so a formally empty shell has one too.", "What a shell has below the lowest energy that is counted, as in the 2s bands of N, O and F, is left out, so its count can be short.", "Energies are from the valence-band top, and states are counted down to −12 eV. A shell may have gaps between its marks, so its centre is a mean and needn't be a level. Weight in a distant band can pull a mark far out, and the centre too.", "The shares of the highest filled and the lowest empty state are means over any states that are degenerate with them. Those within 0.3 eV can differ, since a flatter band nearby can outweigh that state.", "The rest of the states lies in shells that aren't named, such as most elements' outer s, or in no orbital, as between the atoms. Most metals' empty p shells aren't projected on, so their neighbours' counts and shares take in part of that weight.", "The empty d shell of Ca is projected on for the shares, and not for the counts.", "The d shells of Ca and Ce are wide enough to take in part of the neighbours' states, so their weight in the filled states can be too high.", "These states are calculated without spin–orbit coupling, which would split Ce 4f."], "values": {"filled_shells": {"Ce 5d": {"electrons_per_atom": 1.7, "centre_eV": -3.41, "lower_mark_eV": -6.1, "upper_mark_eV": -1.5}, "Ce 4f": {"electrons_per_atom": 1.0, "centre_eV": -1.59, "lower_mark_eV": -3.7, "upper_mark_eV": -0.6}, "P 3p": {"electrons_per_atom": 1.1, "centre_eV": -5.35, "lower_mark_eV": -5.8, "upper_mark_eV": -4.3}, "N 2p": {"electrons_per_atom": 4.1, "centre_eV": -2.8, "lower_mark_eV": -5.6, "upper_mark_eV": -0.9}}, "shares_within_0.3_eV_of_the_valence_band_top_percent": {"N 2p": 75, "Ce 4f": 19, "Ce 5d": 3, "Ca 3d": 1, "the rest": 2}, "shares_within_0.3_eV_of_the_conduction_band_bottom_percent": {"Ce 4f": 96, "Ce 5d": 2, "N 2p": 1, "the rest": 1}, "shares_of_the_highest_filled_state_percent": {"N 2p": 84, "Ce 4f": 15, "the rest": 1}, "shares_of_the_lowest_empty_state_percent": {"Ce 4f": 93, "Ce 5d": 6, "the rest": 1}}, "structure": {"cell": {"a": 6.657, "c": 10.567}, "sites": [["Ca", "4a", 0, 0, 0.25], ["Ce", "8h", 0.1864, 0.6864, 0], ["P", "4b", 0, 0.5, 0.25], ["N", "4c", 0, 0, 0], ["N", "16l", 0.1342, 0.6342, 0.3501]], "relaxed_in": "r²SCAN", "starting_structure": "a calculated one from the Alexandria database"}, "ground_state": {"method": "r²SCAN", "program": "our DFT code", "energy_above_hull_meV_per_atom": 25, "magnetic_order": "none"}, "notes_on_the_results": {"notes": ["The remaining notes are on the crystal's structure and ground state.", "At its size, the gap in r²SCAN is typically 20 to 40% too narrow, by our tests, and can be under half the real one."]}, "run_times": {"this_property": ["Our DFT code, r²SCAN single point with density of states, 2 runs (18 atoms, 6×6×6 k-mesh, 11×11×11 k-mesh for the density of states): 25 to 26 s each on 16 vCPUs (AMD EPYC).", "Of these, the runs added for the analysis of the shells (methods run: r²SCAN) used 6.7 vCPU-minutes.", "Of these, the runs added for the analysis of the band edges (methods run: r²SCAN) used 6.9 vCPU-minutes.", "A calculation may also rest on runs that weren't added for it."]}}